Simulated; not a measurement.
{"formula": "Ag2CdIBr3", "space_group": "P1", "property": "Bader charges", "method": {"name": "r²SCAN+rVV10, with Bader's analysis of the density", "program": "our DFT code", "known_error": "In our tests on over 100 crystals, our DFT code's and VASP's mean charges of an element differed by 0.01 e in the median, and by about 0.3 e at most, in perchlorates, where our DFT code's match a calculation with all the electrons."}, "notes": ["A Bader charge is not an oxidation state: in a salt it's usually smaller, and in an alloy it also counts how the atoms share the space.", "Our own script averages the atoms' charges, and gives any maximum of the density on a bond between two like atoms of a non-metal or metalloid to those atoms.", "The values leave out spin–orbit coupling.", "The remaining notes are on the crystal's structure and ground state.", "r²SCAN+rVV10 puts Cu's and Ag's filled d levels too high, so such a compound's gap is typically 1 to 2 eV too narrow, and can close.", "With spin–orbit coupling a gap in r²SCAN+rVV10 is usually too narrow, so it needn't be nearer the real one than the gap without."], "values": {"mean_charges_e": {"Ag": 0.44, "Cd": 0.97, "I": -0.33, "Br": -0.5}, "mean_basin_volumes_Å3": {"Ag": 24.7, "Cd": 21.5, "I": 43.3, "Br": 35.8}}, "structure": {"cell": {"a": 6.114, "b": 6.063, "c": 7.404, "alpha": 114.28, "beta": 114.93, "gamma": 90.18}, "sites": [["Ag", "1a", 0, 0, 0], ["Ag", "1a", 0.2512, 0.7408, 0.4913], ["Cd", "1a", 0.498, 0.5081, 0.9961], ["I", "1a", 0.642, 0.1481, 0.7129], ["Br", "1a", 0.1069, 0.6027, 0.7316], ["Br", "1a", 0.4114, 0.3689, 0.2547], ["Br", "1a", 0.8632, 0.8993, 0.2614]], "relaxed_in": "r²SCAN+rVV10", "starting_structure": "a calculated one from the Open Quantum Materials Database"}, "ground_state": {"method": "r²SCAN+rVV10", "program": "our DFT code", "energy_above_hull_meV_per_atom": 73, "magnetic_order": "none"}, "run_times": {"this_property": ["Our DFT code, r²SCAN+rVV10 single point with Bader charges (7 atoms, 180 k-points): 20 s on 16 vCPUs (Intel Xeon)."]}}